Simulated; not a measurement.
{"formula": "TiB", "space_group": "Pnma", "property": "surface energy and work function", "of": {"face": "(1 0 1)", "termination": "Ti, with Ti at 0.90 Å and B at 1.15 Å beneath it as cut"}, "method": {"name": "r²SCAN on a slab", "program": "dft", "known_error": "In our r²SCAN tests, work functions were 0.2 eV too low on average and up to 0.7 (37 faces of 16 crystals), and five elements' mean surface energies within 21% of measurement; compounds' are untested."}, "notes": ["The surface stress is rough: in our test on one face of a metal, it went from 0.8 to 1.9 N/m with the mesh and the thickness.", "The cut breaks 43.1 Ti–Ti (2.88 to 3.26 Å) and 34.5 Ti–B (2.35 to 2.55 Å) bonds per nm², for the two new faces together.", "The slab is bare and stoichiometric. A learned potential (PET-OMat) chose its cut and starting positions, from which r²SCAN relaxed it. A reconstruction may have been missed, and no other thickness was tried."], "values": {"surface_energy_J_per_m2": 3.22, "work_function_eV": 3.09, "tensile_surface_stress_averaged_over_directions_N_per_m": 2.1, "outer_atoms_move_out_from_slab_middle_A": {"Ti": -0.2}}, "structure": {"cell": {"a": 6.102, "b": 3.048, "c": 4.558}, "sites": [["Ti", "4c", 0.1776, 0.25, 0.1226], ["B", "4c", 0.03, 0.25, 0.5995]], "relaxed_in": "r²SCAN", "starting_structure": "a measured one from the Crystallography Open Database", "slab": {"atoms": 24, "thickness_A": 11.0, "surface_cell": {"a": 3.05, "b": 7.62, "gamma": 90.0}}}, "ground_state": {"method": "r²SCAN", "program": "dft", "energy_above_hull_meV_per_atom": 0, "magnetic_order": "none"}, "run_times": {"this_property": ["The learned potential PET-OMat, first guess at the structure, which DFT may not use (8 atoms): 10 s on 4 vCPUs (AMD EPYC).", "The learned potential PET-OMat, screening and relaxations of candidate slabs, 4 runs (at most 112 atoms): from 31 s (1 face) to 2.9 min (13 faces) on 16 vCPUs (AMD EPYC), summing to 4.8 min.", "r²SCAN relaxation in a fixed cell, 4 runs (24 atoms, cell with vacuum): from 46 s (72 k-points, 4 steps) to 2.8 min (60 k-points, 6 steps) on 16 vCPUs, summing to 5.8 min.", "r²SCAN single point, 7 runs: from 12 s (24 atoms, 162 k-points, cell with vacuum) to 50 s (24 atoms, 216 k-points, cell with vacuum) on 16 vCPUs, summing to 2.7 min.", "Together these used 3.5 vCPU-hours.", "These runs were for 4 cuts of its faces together."]}}